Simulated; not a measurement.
{"formula": "W2NiP3", "space_group": "C2/m", "property": "surface energy and work function", "of": {"face": "(0 0 1)", "termination": "half a plane of Ni, with W at 1.07 Å beneath it as cut"}, "method": {"name": "r²SCAN on a slab", "program": "dft"}, "notes": ["The cut leaves half of one plane on each side, and a face that ends in a whole plane can have very different values.", "The cut breaks 14.6 Ni–P (2.32 to 2.35 Å), 9.7 W–P (2.41 Å), 9.7 W–W (2.97 Å) and 4.9 W–Ni (2.74 Å) bonds per nm², for the two new faces together.", "The slab is bare and stoichiometric. A learned potential (PET-OMat) chose its cut and starting positions, from which r²SCAN relaxed it, with its middle held.", "The values leave out spin–orbit coupling."], "caution": "Some of these results are doubtful; see the notes after them.", "structure": {"cell": {"a": 12.579, "b": 3.268, "c": 8.471, "beta": 105.17}, "sites": [["W", "4i", 0.1747, 0, 0.8753], ["W", "4i", 0.3226, 0, 0.6314], ["Ni", "2a", 0, 0, 0], ["Ni", "2d", 0, 0.5, 0.5], ["P", "4i", 0.0193, 0, 0.3102], ["P", "4i", 0.3185, 0, 0.3448], ["P", "4i", 0.3746, 0, 0.9368]], "relaxed_in": "r²SCAN", "starting_structure": "a calculated one from the Materials Project", "slab": {"atoms": 48, "thickness_A": 16.4, "surface_cell": {"a": 3.27, "b": 12.58, "gamma": 90.0}}}, "values": {"surface_energy_J_per_m2": null, "work_function_eV": null}, "ground_state": {"method": "r²SCAN", "program": "dft", "energy_above_hull_meV_per_atom": 45, "magnetic_order": "none"}, "notes_on_the_results": {"notes": ["More than 3.5 Å below the face, neighbouring atoms move 0.7 Å against each other as the slab relaxes, so it may no longer be a piece of this crystal. So its figures are unreliable, and none is given as a value."], "on_the_method": {"known_error": "None applies, since it gives no value."}}, "run_times": {"this_property": ["The learned potential PET-OMat, first guess at the structure, which DFT may not use (12 atoms): 9 s on 4 vCPUs (AMD EPYC).", "The learned potential PET-OMat, screening and relaxations of candidate slabs, 3 runs (at most 112 atoms): from 77 s (1 face) to 8.4 min (15 faces) on 16 vCPUs (AMD EPYC), summing to 11 min.", "r²SCAN relaxation in a fixed cell, 7 runs (cell with vacuum): from 63 s (24 atoms, 72 k-points, 6 steps) to 2.3 min (48 atoms, 36 k-points, 7 steps) on 16 vCPUs (AMD EPYC), summing to 11 min.", "r²SCAN single point, 13 runs: from 28 s (12 atoms, 1,224 k-points) to 2.6 min (48 atoms, 81 k-points, cell with vacuum) on 16 vCPUs (AMD EPYC), summing to 18 min.", "Together these used 11 vCPU-hours.", "These runs were for 7 cuts of its faces together."]}}